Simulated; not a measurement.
{"formula": "CdI2Cl8", "space_group": "C2/c", "property": "electric field gradients and quadrupole couplings", "method": {"name": "r²SCAN+rVV10", "program": "dft", "known_error": "In our tests on 74 crystals, 83 quadrupole couplings of various elements lay typically 10% from the measured ones, and within 25% four times in five, though small ones can be far off."}, "notes": ["The gradients are for atoms at rest. Vzz is the tensor's principal value of largest size. A coupling is the size of eQVzz/h, for the isotope's tabulated quadrupole moment Q (Stone, IAEA, INDC(NDS)-0833, 2021). A site's number counts its element's sites in the structure's order.", "Spin–orbit coupling is left out, which can move the gradients at and beside I. In our tests it moved some heavy elements' by next to nothing, and Bi's in Bi₂Se₃ by over half.", "The remaining notes are on the crystal's structure and ground state.", "The gap of a halide in r²SCAN+rVV10 is typically 25 to 35% too narrow, by our tests.", "With spin–orbit coupling a gap in r²SCAN+rVV10 is usually too narrow, so it needn't be nearer the real one than the gap without."], "caution": "The crystal's structure or ground state is in some doubt; see the notes after the results.", "structure": {"cell": {"a": 15.006, "b": 7.894, "c": 12.964, "beta": 122.61}, "sites": [["Cd", "4e", 0, 0.1573, 0.25], ["I", "8f", 0.2389, 0.5013, 0.4906], ["Cl", "8f", 0.0849, 0.1338, 0.4803], ["Cl", "8f", 0.0859, 0.374, 0.9733], ["Cl", "8f", 0.136, 0.3945, 0.2712], ["Cl", "8f", 0.1432, 0.0873, 0.787]], "relaxed_in": "r²SCAN+rVV10", "starting_structure": "a calculated one from the Alexandria database"}, "values": {"sites": {"Cd": {"Vzz_1e21_V_per_m2": -7.27, "asymmetry": 0.07}, "I": {"Vzz_1e21_V_per_m2": -176, "asymmetry": 0.05, "isotope": "127I", "quadrupole_coupling_size_MHz": 2931, "highest_NQR_line_MHz": 879}, "Cl1": {"Vzz_1e21_V_per_m2": -14.0, "asymmetry": 0.76, "Vzz_axis": "at 90° to its shortest bond (to Cd)", "isotope": "35Cl", "quadrupole_coupling_size_MHz": 27.7, "highest_NQR_line_MHz": 15.1}, "Cl2": {"Vzz_1e21_V_per_m2": 32.4, "asymmetry": 0.16, "Vzz_axis": "towards a neighbouring I", "isotope": "35Cl", "quadrupole_coupling_size_MHz": 64.1, "highest_NQR_line_MHz": 32.2}, "Cl3": {"Vzz_1e21_V_per_m2": 20.8, "asymmetry": 0.43, "Vzz_axis": "towards a neighbouring I", "isotope": "35Cl", "quadrupole_coupling_size_MHz": 41.0, "highest_NQR_line_MHz": 21.2}, "Cl4": {"Vzz_1e21_V_per_m2": 21.9, "asymmetry": 0.53, "Vzz_axis": "towards a neighbouring I", "isotope": "35Cl", "quadrupole_coupling_size_MHz": 43.4, "highest_NQR_line_MHz": 22.7}}}, "ground_state": {"method": "r²SCAN+rVV10", "program": "dft", "energy_above_hull_meV_per_atom": 27, "magnetic_order": "none"}, "notes_on_the_results": {"notes": ["By Löwdin's projections, Cl2's p orbital along the axis of Vzz holds 1.39 electrons, and the two across it 1.95 each on average; Cl3's p orbital along the axis of Vzz holds 1.55 electrons, and the two across it 1.93 each on average; Cl4's p orbital along the axis of Vzz holds 1.53 electrons, and the two across it 1.94 each on average. These counts move charge from anions to cations, so they compare only between sites with like neighbours, and to about 0.03 electron. In our tests such counts followed large changes of a gradient, but not always those of about 10%.", "The remaining notes are on the crystal's structure and ground state.", "The crystal's relaxation moved far from the starting structure."]}, "run_times": {"this_property": ["r²SCAN+rVV10 single point with electric field gradients (22 atoms, 60 k-points): 24 s on 16 vCPUs (Intel Xeon).", "r²SCAN+rVV10 single point (22 atoms, 60 k-points): 52 s on 16 vCPUs (Intel Xeon).", "Together these used 20 vCPU-minutes."]}}